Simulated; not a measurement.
{"formula": "SrCu2Al3", "space_group": "Cmcm", "property": "optical response and colour of a metal", "method": {"name": "r²SCAN", "program": "dft", "known_error": "In our tests on 21 metals, its reflectance near 633 nm missed the measured one by 4 percentage points in the median, but by 19 to 28 in copper, TiN and AuAl₂, and in an earlier test by 38 in VN."}, "notes": ["The spectrum is that of independent particles, without local fields or spin–orbit coupling. The free electrons' damping isn't calculated, but taken as 0.1 eV. The transitions between bands are smeared by 0.1 eV, and their lifetimes, which would smooth peaks and dips, are left out.", "A reflectance is a flat surface's at normal incidence, and the colour is that of its mirror reflection in daylight. They and ε are means over polarisations. The film is free-standing and has that mean ε, and the sunlight is AM1.5G. The sphere is far smaller than the wavelength, and a value for a range is a mean over photon energy.", "r²SCAN puts the filled d bands of Cu too high, so any transitions from them begin too low, in a true metal by some tenths of an eV.", "The lowest plasmon is taken as the first energy at which ε₁ rises through zero with an ε₂ under 2, or under 5 if that zero is sharp. The strongest peak of energy loss can lie far higher. Over 8 eV ε₁ often grazes zero, so the plasmon can be many eV wide, and another zero could have counted. Its energy hasn't been tested against measurement."], "structure": {"cell": {"a": 10.52, "b": 8.108, "c": 5.146}, "sites": [["Sr", "4c", 0, 0.1599, 0.25], ["Cu", "8e", 0.2983, 0, 0], ["Al", "4c", 0, 0.5696, 0.25], ["Al", "8g", 0.1978, 0.7732, 0.25]], "relaxed_in": "r²SCAN", "starting_structure": "a calculated one from the Open Quantum Materials Database"}, "values": {"unscreened_plasma_energy_of_free_electrons_eV": 3.21, "least_unscreened_plasma_energy_over_polarisations_eV": 2.2, "polarisation_of_plasmon_and_onset": "along b", "lowest_plasmon_eV": 13.25, "interband_onset_eV": null, "reflectance_percent": {"450 nm": 60, "550 nm": 59, "633 nm": 57, "650 nm": 57}, "permittivity_at_633_nm": {"ε1": 2.5, "ε2": 26}, "interband_ε2": {"0.5 eV": 36, "0.75 eV": 22, "1 eV": 26, "1.25 eV": 34, "1.5 eV": 32, "2 eV": 26, "3 eV": 18, "5 eV": 5.0}, "colour_CIELAB": {"L*": 81, "a*": 0, "b*": -1, "C*": 1}, "sunlight_absorbed_by_an_opaque_piece_percent": 42, "daylight_through_a_10_nm_film_percent": 17, "width_of_hyperbolic_range_eV": 0.0, "absorption_of_a_small_sphere_in_water_um2_per_um3": {"400 to 700 nm": 11, "700 to 1350 nm": 3.8}, "mean_interband_ε2_from_800_to_2500_nm": 29}, "ground_state": {"method": "r²SCAN", "program": "dft", "energy_above_hull_meV_per_atom": 0, "magnetic_order": "none"}, "notes_on_the_results": {"notes": ["The free electrons' plasma energy is 3.21 eV (2.2 along a, 3.6 along b and 3.6 along c). The plasmon is given for light polarised along b, where the crystal conducts best. That polarisation's ε₁ first rises through zero at 0.74 eV, but with an ε₂ of 22 that is too damped to count as a plasmon. The lowest zero that is sharp, or has little loss, is the plasmon at 13.25 eV.", "Up to 8 eV, the mean ε₂ of the transitions between bands has a local peak of 34 at 1.3 eV. For light polarised along b, the ε₂ of the transitions between bands is already over 1 at 0.3 eV, the lowest energy that is looked at, so no onset is given. A clear window, in which it stays under 1 just above the plasmon, is looked for only where the plasmon lies under 5 eV.", "At 633 nm, by axis, ε is −3.8 + 28i along a, 2.2 + 28i along b and 9.1 + 23i along c. Depending on the polarisation, it reflects 61% along a, 58% along b and 52% along c, a contrast of 10 points by the unrounded values.", "The absorption of a small sphere of it in water has no strong, clear peak between 0.5 and 5 eV, but rises to 106 μm² per μm³ by 5 eV. The sphere's plasmon needs ε₁ near −3.5 and a small ε₂.", "From 1.57 eV to 2.58 eV, ε₁ is negative for one polarisation and positive for another, and that is the widest of several such stretches. But to count as hyperbolic it has to be larger in size than ε₂ in both, and no such range is 0.05 eV wide. Within that stretch it comes nearest at 2.16 eV, where ε is −6.0 + 25i along a, 1.1 + 27i along b and 6.7 + 28i along c."]}, "run_times": {"this_property": ["r²SCAN single point with independent-particle optics (12 atoms, 288 k-points, 144-point k-mesh for the optics, 133 bands, k·p interpolation between the k-points): 85 s on 4 vCPUs (AMD EPYC)."]}}